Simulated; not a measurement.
{"formula": "VIr2Pt", "space_group": "P4/mmm", "property": "electric field gradients and quadrupole couplings", "method": {"name": "r²SCAN", "program": "dft", "known_error": "These runs use the DFT code's usual PAW data, as the ground state did."}, "notes": ["The gradients are for atoms at rest. Vzz is the tensor's principal value of largest size. A coupling is the size of eQVzz/h, for the isotope's tabulated quadrupole moment Q (Stone, IAEA, INDC(NDS)-0833, 2021).", "Spin–orbit coupling is left out, which can move the gradients at and beside Ir and Pt. In our tests it moved some heavy elements' by next to nothing, and Bi's in Bi₂Se₃ by over half.", "We haven't compared a gradient at Pt with measurement, so the known error doesn't cover it.", "The gradients are those of the magnetic state, whose order, uneven filling of the orbitals or slight distortion can give a site a gradient or an asymmetry that the structure's symmetry forbids. Where it makes a site's atoms differ, the largest is given. An NQR line leaves out the hyperfine field of that order, which would split it.", "The remaining notes are on the crystal's structure and ground state.", "r²SCAN can give a metal moments that are too large, or that the real one lacks, and can choose the wrong order."], "caution": "Some of these results are doubtful; see the notes after them.", "structure": {"cell": {"a": 3.863, "c": 3.778}, "sites": [["V", "1a", 0, 0, 0], ["Ir", "2e", 0, 0.5, 0.5], ["Pt", "1c", 0.5, 0.5, 0]], "relaxed_in": "r²SCAN", "starting_structure": "a calculated one from the Alexandria database"}, "values": {"sites": {"V": {"Vzz_1e21_V_per_m2": 0.72, "asymmetry": 0.0, "isotope": "51V", "quadrupole_coupling_size_MHz": 0.909, "highest_NQR_line_MHz": 0.195}, "Ir": {"Vzz_1e21_V_per_m2": 5.11, "asymmetry": 0.31, "Vzz_axis": "along c", "isotope": "191Ir", "quadrupole_coupling_size_MHz": 101, "highest_NQR_line_MHz": 51.2}, "Pt": {"Vzz_1e21_V_per_m2": -2.08, "asymmetry": 0.0}}}, "ground_state": {"method": "r²SCAN", "program": "dft", "energy_above_hull_meV_per_atom": 56, "magnetic_order": "ferromagnetic"}, "notes_on_the_results": {"notes": ["By Löwdin's projections in the DFT code, Ir's d orbitals hold 7.93 electrons, and dxy + dx²−y² − (dxz + dyz)/2 − dz² is −0.04, with z along the axis of Vzz. These counts move charge from anions to cations, so they compare only between sites with like neighbours, and to about 0.03 electron. A positive imbalance makes Vzz more positive, but uneven p orbitals, which aren't counted, often outweigh it.", "The gradient at Pt is what is left of large parts that cancel.", "The gradient at Ir is less sure than the known error says.", "At V and Pt, a coarser mesh of k-points may change the gradient by up to a quarter, or by 0.04 × 10²¹ V/m² where it is small."]}, "run_times": {"this_property": ["r²SCAN single point with electric field gradients (4 atoms, 17,640 k-points, spin-polarised): 4.6 min on 4 vCPUs (Intel Xeon).", "r²SCAN single point with electric field gradients on a coarser k-mesh as a check (4 atoms, 6,750 k-points, spin-polarised): 3.4 min on 4 vCPUs (Intel Xeon).", "r²SCAN single point (4 atoms, 3,456 k-points, spin-polarised): 2.0 min on 4 vCPUs (Intel Xeon).", "Together these used 40 vCPU-minutes."]}}